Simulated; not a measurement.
{"formula": "Cs3Ac3PuS8", "space_group": "R-3m", "property": "band gap", "method": {"name": "HSE06, without phonons or spin–orbit coupling", "program": "dft", "known_error": "We have no test on such magnets, and in our tests on four magnetic dioxides of actinides HSE06 missed the measured gap by 0.3 eV on average."}, "notes": ["The least direct gap is taken within one spin.", "Spin–orbit coupling, which is left out, splits a partly filled f shell, and may change this gap markedly.", "Coordinates of k are in the reciprocal axes of the conventional cell.", "The remaining notes are on the crystal's structure and ground state.", "A partly filled 5f shell has several states in r²SCAN, and a calculation can end in one that is up to 0.1 eV per atom above the lowest, with another gap and another ranking of the magnetic orders.", "r²SCAN puts the filled 5f levels of plutonium too high and the empty ones too low, so the real gap may be much wider than r²SCAN's.", "r²SCAN+rVV10 can choose the wrong magnetic order, or give one to a crystal that really has none."], "caution": "The crystal's structure or ground state is in some doubt; see the notes after the results.", "values": {"band_gap_eV": 2.0, "gap_type": "indirect", "valence_top_at": "Γ", "conduction_bottom_at": "zone-boundary point k = (0, 0.5, 1)", "least_direct_gap_eV": 2.09, "least_direct_gap_at": "zone-boundary point k = (0, 0, 1.5)", "band_gap_with_spin_orbit_eV": null}, "structure": {"cell": {"a": 8.708, "c": 24.396}, "sites": [["Cs", "9d", 0.5, 0, 0.5], ["Ac", "9e", 0.5, 0, 0], ["Pu", "3a", 0, 0, 0], ["S", "6c", 0, 0, 0.2684], ["S", "18h", 0.153, 0.847, 0.0601]], "relaxed_in": "r²SCAN+rVV10", "starting_structure": "a calculated one from the Alexandria database"}, "ground_state": {"method": "r²SCAN+rVV10", "program": "dft", "energy_above_hull_meV_per_atom": 43, "band_gap_eV": 0.88, "band_gap_with_spin_orbit_eV": 0.76, "magnetic_order": "ferromagnetic", "kind_of_order_is_decided_in_this_method": false}, "notes_on_the_results": {"notes": ["Both edges belong to the majority spin.", "HSE06 with spin–orbit coupling isn't set up here for magnets. The change that the coupling makes in r²SCAN+rVV10 would leave a gap of 1.88 eV, but what it does to this partly filled shell there needn't hold in HSE06.", "The remaining notes are on the crystal's structure and ground state.", "The ground state's moments on plutonium are the spins alone, without the orbital moments that spin–orbit coupling brings. The real moments on plutonium, and their order, may be quite different, or they may vanish.", "The magnetic order is undecided, since the lowest states are too close to rank with confidence.", "The gap depends on the order: in r²SCAN+rVV10 and on the same k-points, another state, with opposed spins and no net moment, has a gap that is 0.08 eV wider.", "A run with spin–orbit coupling can settle in several states, so it was started both afresh and from the saved density of a run without the coupling. The start from the density gives the values with the coupling, since it ended 39 meV per Pu atom below the fresh start, which had a gap of 1.01 eV. These starts can't rule out a still lower state. Each run that read the density was on the DFT code, and its time includes a repeat of the run that saved it."]}, "run_times": {"this_property": ["HSE06 single point with band energies, 2 runs (15 atoms, 8 k-points, bands at 2 k-points, spin-polarised): 9.2 to 10 min each on 32 vCPUs (Intel Xeon).", "PBEsol+U single point, 3 runs (15 atoms, 6 k-points, spin-polarised): 30 s to 2.6 min each on 4 vCPUs (Intel Xeon), summing to 4.5 min.", "PBEsol+U search for the lowest filling of the orbitals (15 atoms, 6 k-points, spin-polarised, light settings): 7.0 min on 4 vCPUs (Intel Xeon).", "Together these used 11 vCPU-hours."]}}